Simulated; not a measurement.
{"formula": "Ba8Pt4Sc3O18", "space_group": "Pm-3m", "property": "magnetic ground state among collinear orders", "method": {"name": "r²SCAN", "program": "dft", "known_error": "On oxides and halides that come out as metals without a U in our tests, it told rightly whether a magnet has a net moment or is an antiferromagnet in 25 of 44, and gave moments to 32 of 38 that have no magnetic order. Its competing phases and elements may have used any of our builds. Put on one zero, their energies agreed within 0.13 meV per atom in nine of ten, but about one magnetic run in fifty ended in another state."}, "notes": ["The moments are spins alone, and a site's is that within a sphere whose radius is about 0.4 of its atom's shortest bond.", "A label such as Pt2 counts that element's sites, in the structure's order.", "The values with spin–orbit coupling rest on a further run, with no atom moved and the spins started along c. All the others leave it out.", "Without a U, r²SCAN can turn an insulating oxide or halide with moments into a metal.", "r²SCAN can give a metal moments that are too large, or that the real one lacks, and can choose the wrong order."], "caution": "Some of these results are doubtful; see the notes after them.", "structure": {"cell": {"a": 8.181}, "sites": [["Ba", "8g", 0.2393, 0.2393, 0.2393], ["Pt", "1a", 0, 0, 0], ["Pt", "3c", 0, 0.5, 0.5], ["Sc", "3d", 0.5, 0, 0], ["O", "6e", 0.245, 0, 0], ["O", "12h", 0.255, 0.5, 0]], "relaxed_in": "r²SCAN", "starting_structure": "a calculated one from the Materials Project"}, "values": {"magnetic_order": "ferromagnetic", "kind_of_order_is_decided_in_this_method": false, "net_moment_μB_per_formula_unit": 1.0, "magnetisation_T": 0.021, "site_moments_μB": {"Pt2": 0.13, "O2": 0.03}, "spin_polarisation_at_fermi_level_percent": -93, "whole_band_gap_of_the_insulating_spin_eV": 0.76, "with_spin_orbit": {"net_spin_moment_μB_per_formula_unit": 0.38}, "without_it_on_the_same_k_points": {"net_spin_moment_μB_per_formula_unit": 1.0}, "list_of_orders": [{"order": "parallel spins", "energy_meV_per_magnetic_atom": 0}, {"order": "no moments", "energy_meV_per_magnetic_atom": 11.7}]}, "ground_state": {"method": "r²SCAN", "program": "dft", "energy_above_hull_meV_per_atom": 0}, "notes_on_the_results": {"notes": ["A rougher run with slight opposed spins ended close enough in energy to parallel spins that those may not be the lowest, so the kind of order isn't decided.", "By their coarse meshes of k-points, the list's energies can be several meV off.", "The polarisation is averaged over about 0.1 eV, and is negative since it favours the minority spin.", "This is the lowest state found from four collinear starts. The list's distances and energies, per magnetic atom, are from rougher runs with fewer k-points, on the structure relaxed from parallel spins. With the full k-points, and relaxed only where that promised a gain, the best other state lies 13.8 meV per magnetic atom higher. One rougher run, whose opposed spins are slight within the atomic spheres, ended 4.6 meV per magnetic atom above parallel spins, and isn't counted among the other states. So parallel spins may lead by less or not at all. The atoms that count as magnetic here are 3/4 of the Pt.", "The ground state's Fermi level lies less than 0.1 eV below a gap of about 0.6 eV, with 1 hole between them for every 33 atoms. It is a half-metal, with its gap in the majority spin. The polarisation's average reaches an edge of that gap, so the polarisation isn't a half-metal's 100% in the other spin, and the crystal may only be near one.", "Spin–orbit coupling takes the ground state's density of states at the Fermi level from 0.42 to 0.58 per eV per atom. So large a change may come from a sharp peak, and is then unreliable."]}}